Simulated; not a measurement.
{"formula": "V12Ge3As", "space_group": "Pmmm", "property": "plasma frequency and Fermi velocity", "method": {"name": "r²SCAN", "program": "The DFT code and BoltzTraP2 26.3.1", "known_error": "In our tests on 28 metals, its plasma frequencies missed the measured ones by 13% in the median and were mostly too high, most of all in the magnets Fe and FeSn, at 1.7 and 2.6 times the measured."}, "notes": ["BoltzTraP2 interpolated the bands from 1160 irreducible k-points. The sums over the Fermi surface are at 300 K, without spin–orbit coupling. The plasma frequency is Drude's, unscreened. All electrons are taken to have one mean free path λ, which isn't calculated. Correlations that make electrons heavier are left out."], "values": {"plasma_frequency_eV": 3.01, "rms_fermi_velocity_1e5_m_per_s": 1.83, "resistivity_times_mean_free_path_1e-16_ohm_m2": 11.7, "lowest_plasma_frequency_eV": 2.96, "highest_plasma_frequency_eV": 3.08, "resistivity_times_mean_free_path_along_best_axis_1e-16_ohm_m2": 11.4, "resistivity_times_mean_free_path_along_worst_axis_1e-16_ohm_m2": 12.1}, "structure": {"cell": {"a": 4.729, "b": 4.73, "c": 9.455}, "sites": [["V", "2m", 0, 0.2504, 0], ["V", "2n", 0, 0.2512, 0.5], ["V", "2s", 0.5, 0, 0.1246], ["V", "2s", 0.5, 0, 0.3755], ["V", "4x", 0.2502, 0.5, 0.2511], ["Ge", "1f", 0.5, 0.5, 0], ["Ge", "2q", 0, 0, 0.2501], ["As", "1h", 0.5, 0.5, 0.5]], "relaxed_in": "r²SCAN", "starting_structure": "a calculated one from the Alexandria database"}, "ground_state": {"method": "r²SCAN", "program": "dft", "energy_above_hull_meV_per_atom": 1, "magnetic_order": "none"}, "notes_on_the_results": {"notes": ["The plasma frequency is 3.08 eV along c, 2.99 along b and 2.96 along a, with a root mean square of 3.01. On their own k-mesh, these sums have 1.36 states per eV and atom at the Fermi level.", "The resistivity times λ is 11.4 × 10⁻¹⁶ Ω m² along b, 11.6 along a and 12.1 along c, with a harmonic mean of 11.7."]}, "run_times": {"this_property": ["r²SCAN single point with band energies, 8 runs (16 atoms, 216 k-points): from 13 s (bands at 80 k-points) to 37 s (bands at 420 k-points) on 16 vCPUs (AMD EPYC), summing to 4.0 min.", "BoltzTraP2, band interpolation and Boltzmann transport, 4 runs (16 atoms, 17 bands): from 4 s (80 irreducible k-points) to 12 s (1,160 irreducible k-points) on 4 vCPUs (AMD EPYC), summing to 26 s.", "Together these used 65 vCPU-minutes."]}}